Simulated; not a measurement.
{"material": "Rh₂Si on AlGaSb₂(110)", "family": "semiconductors under one contact", "design": {"semiconductor": "AlGaSb2", "face": "(110)", "contact": "Rh2Si"}, "name": "Rh₂Si on AlGaSb₂(110)", "semiconductor": "AlGaSb2", "semiconductor_face": "(110)", "contact": "Rh2Si", "contact_structure": "Co₂Si type", "contact_space_group": "Pnma", "spin": "none, so any magnetic order is left out", "terminating_element": null, "segregated_element": null, "method": "Periodic cells of alternating semiconductor and contact, each with two interfaces and its own orientation of the contact, which takes the strain. The learned potential PET-MAD chose each cell's endings and arrangement. Our DFT code then relaxed all but the semiconductor's middle in r²SCAN (PAW, 480 eV). A barrier joins r²SCAN's Fermi level to the bulk's HSE06 band edges through the electrostatic potential in that middle, with spin–orbit coupling in the valence edge. It and the interface energy are means of the cell's two interfaces. The interface energy is against the bulk semiconductor and the strained contact, whose strain energy is the learned potential's, at the chemical potentials given, which are in the middle of any range that is left free, and against the pure element for any added atoms. That with no reservoir has each cell at the potentials that favour it least, of those that the two crystals allow with the difference between the two mixed elements held as given. A relaxation has settled once its forces are under 0.12 eV/Å and the next step promises under 0.03 eV, or once they are under 0.35 eV/Å and two steps have gained under 0.03 eV.", "check_against_measurements": {"summary": "The calculated electron barriers were compared with 84 published values, for cleanly laid metals and a few silicides on 16 semiconductors, and their difference between two semiconductors under one contact was 0.42 eV off (root mean square), or 0.38 eV without two partly finished cases. Diamond, SiC, GaN and ZnO were then set aside, as their barriers had been 0.6 to 1.2 eV off in separate checks of changing the contact, and on the other eleven it was 0.30 eV off, against 0.58 eV for predicting none, with barriers that were 0.16 eV too low on average, and nearly 0.4 eV on ZnS, ZnTe and CdTe. The difference between two contacts on one III–V crystal was worse than predicting none, and so was that between two nitrides or other such compounds on Si or Ge. On Ge, counting a later comparison, six of the seven contacts that were calculated under 0.35 eV measure 0.49 to 0.60. The ordered alloys, InAs, GaSb, AlSb, AlP, BP, BAs, BeTe, CdSe, the polar faces of CdS, compound contacts on any of these but Si and Ge, hole barriers, interface energies and the effect of changing the face are unchecked.", "properties": {"electron barrier": {"bar": "missed, with an error in a change of 0.42 eV, against a bar of 0.40 and 1.50 for predicting no change, once two partly finished cases are counted", "least_change_taken_as_resolved": "0.45 eV"}}, "failed": {"a barrier's change between two contacts on one III–V crystal": "an error in a change of 0.22 eV, against a bar of 0.40 and 0.17 for predicting no change", "a barrier's change between two nitrides or other such compounds on Si or Ge": "an error in a change of 0.36 eV, against a bar of 0.40 and 0.26 for predicting no change"}}, "notes": ["every interface is clean and at 0 K; the search lets the outer 3 to 4 Å of each crystal mix, which for a reactive metal can take up most or all of the contact, as that may be only 11 Å thick", "the search is short and can miss the lowest arrangement, and the barriers have no image lowering or band bending", "the k-mesh is shifted to leave out the zone's centre, so states at a band's very edge aren't sampled; a negative barrier means that the Fermi level lies in the band, and its size is rough", "VASP supplied the band edges' small steps from the k-mesh to the true extrema, and the spin–orbit shift", "the two mixed elements' chemical potentials differ as the energies of formation of AlSb and GaSb do, or as nearly as the contact allows", "AlGaSb₂ is an ordered crystal, which stands for the alloy with equal parts", "a parent compound's calculated gap is 0.2 to 0.4 eV too narrow, so this crystal's is probably narrower than the real alloy's"], "caution": "Some of these results are doubtful; see the notes after them.", "electron_barrier_eV": 0.47, "hole_barrier_eV": 0.37, "hse06_band_gap_eV": 0.85, "interface_energy_J_per_m2": 0.43, "interface_energy_with_no_reservoir_J_per_m2": 0.51, "values_are": "means over the cells", "cells_without_a_result": 0, "barrier_standard_error_eV": 0.1, "barrier_standard_error_is": "from the 0.14 eV by which such a contact's cells usually scatter", "chemical_potentials_against_the_elements_eV": {"Al": -0.3, "Ga": -0.23, "Sb": -0.23, "Rh": -0.56, "Si": -1.12}, "cells": [{"contact_face": "(001)", "contact_strains_percent": [-2.2, -3.9], "area_angstrom2": 80.4, "formula": "Al24Ga18Rh81Sb39Si40", "electron_barrier_eV": 0.45, "hole_barrier_eV": 0.39, "interface_energy_J_per_m2": 0.25, "k_mesh": [4, 4, 1], "largest_force_eV_per_angstrom": 0.105, "relaxation_settled": true, "thickest_mixed_layer_angstrom": 1.1, "contact_atoms": 121, "contact_atoms_over_3.6_angstrom_from_the_semiconductors": 84, "structure_from_the_learned_potential": {"lattice_angstrom": [[4.358, 6.152, 0.0], [-8.716, 6.152, 0.0], [3.946, -2.55, 47.604]], "species": ["Rh", "Rh", "Rh", "Rh", "Si", "Si", "Si", "Si", "Rh", "Rh", "Rh", "Rh", "Rh", "Si", "Si", "Rh", "Rh", "Si", "Si", "Rh", "Rh", "Rh", "Rh", "Rh", "Al", "Al", "Al", "Sb", "Al", "Al", "Sb", "Sb", "Sb", "Ga", "Sb", "Ga", "Ga", "Sb", "Al", "Sb", "Al", "Sb", "Sb", "Al", "Sb", "Ga", "Sb", "Ga", "Ga", "Sb", "Sb", "Al", "Sb", "Al", "Sb", "Al", "Ga", "Sb", "Ga", "Sb", "Ga", "Sb", "Sb", "Al", "Sb", "Al", "Sb", "Al", "Ga", "Sb", "Ga", "Sb", "Ga", "Sb", "Sb", "Al", "Sb", "Al", "Sb", "Al", "Ga", "Sb", "Ga", "Sb", "Ga", "Sb", "Al", "Sb", "Sb", "Al", "Al", "Sb", "Sb", "Ga", "Ga", "Sb", "Sb", "Ga", "Sb", "Al", "Rh", "Al", "Sb", "Sb", "Rh", "Al", "Al", "Rh", "Rh", "Rh", "Si", "Si", "Rh", "Rh", "Si", "Rh", "Si", "Rh", "Rh", "Rh", "Rh", "Rh", "Si", "Si", "Si", "Si", "Rh", "Rh", "Rh", "Rh", "Rh", "Rh", "Rh", "Rh", "Si", "Si", "Si", "Si", "Rh", "Rh", "Rh", "Rh", "Rh", "Rh", "Rh", "Rh", "Si", "Si", "Si", "Si", "Rh", "Rh", "Rh", "Rh", "Rh", "Rh", "Rh", "Rh", "Si", "Si", "Si", "Si", "Rh", "Rh", "Rh", "Rh", "Rh", "Rh", "Rh", "Rh", "Si", "Si", "Si", "Si", "Rh", "Rh", "Rh", "Rh", "Rh", "Rh", "Rh", "Rh", "Si", "Si", "Si", "Si", "Rh", "Rh", "Rh", "Rh", "Rh", "Rh", "Rh", "Rh", "Si", "Si", "Si", "Si", "Rh", "Rh", "Rh", "Rh"], "cartesian_positions_angstrom": [[2.924, 5.404, -19.012], [-1.408, 8.418, -19.005], [0.775, 2.243, -18.948], [-3.516, 5.294, -18.894], [-5.796, 9.205, -18.425], [-1.381, 6.09, -18.36], [-7.958, 6.134, -18.388], [-3.633, 3.06, -18.245], [-3.931, 7.816, -18.006], [-6.04, 4.841, -17.983], [0.46, 4.716, -17.918], [-1.698, 1.826, -17.858], [-4.247, 10.398, -17.004], [-2.247, 8.988, -16.883], [2.082, 5.978, -16.817], [0.084, 7.3, -16.774], [-6.401, 7.369, -16.746], [-4.306, 5.856, -16.679], [0.079, 2.791, -16.588], [-1.935, 4.295, -16.445], [-0.263, 0.55, -15.767], [2.039, 3.888, -15.675], [-4.719, 3.685, -15.691], [-2.468, 6.959, -15.642], [-6.714, 5.262, -15.537], [-4.548, 8.333, -15.514], [-2.382, 2.121, -15.266], [-0.127, 5.462, -14.778], [-7.32, 8.011, -14.479], [-2.11, 8.944, -14.152], [-4.586, 10.715, -14.019], [-3.238, 4.937, -14.031], [-2.114, 1.677, -12.325], [0.068, 6.308, -12.069], [-6.57, 7.516, -11.98], [-4.204, 6.261, -11.825], [4.229, 6.124, -11.77], [-2.078, 7.866, -11.757], [-2.163, 3.054, -9.974], [0.011, 4.627, -9.958], [2.127, 3.018, -9.851], [-4.286, 4.65, -9.736], [-4.43, 10.706, -9.676], [-2.141, 9.362, -9.621], [-2.183, 1.586, -7.703], [0.039, 6.116, -7.681], [-6.561, 7.68, -7.638], [4.313, 6.177, -7.579], [-4.339, 6.195, -7.579], [-2.136, 7.677, -7.584], [-4.358, 4.62, -5.448], [-2.179, 9.228, -5.448], [-4.358, 10.772, -5.448], [2.179, 3.076, -5.448], [0.0, 4.62, -5.448], [-2.179, 3.076, -5.448], [-4.358, 6.152, -3.269], [-2.179, 7.684, -3.269], [4.358, 6.152, -3.269], [-6.537, 7.684, -3.269], [0.0, 6.152, -3.269], [2.179, 7.684, -3.269], [-4.358, 4.62, -1.09], [-2.179, 9.228, -1.09], [-4.358, 10.772, -1.09], [2.179, 3.076, -1.09], [0.0, 4.62, -1.09], [-2.179, 3.076, -1.09], [-4.358, 6.152, 1.09], [-2.179, 7.684, 1.09], [4.358, 6.152, 1.09], [-6.537, 7.684, 1.09], [0.0, 6.152, 1.09], [2.179, 7.684, 1.09], [-4.358, 4.62, 3.269], [-2.179, 9.228, 3.269], [-4.358, 10.772, 3.269], [2.179, 3.076, 3.269], [0.0, 4.62, 3.269], [-2.179, 3.076, 3.269], [-4.358, 6.152, 5.448], [-2.179, 7.684, 5.448], [4.358, 6.152, 5.448], [-6.537, 7.684, 5.448], [0.0, 6.152, 5.448], [2.179, 7.684, 5.448], [-2.31, 3.234, 7.465], [-0.035, 4.553, 7.529], [-4.334, 10.627, 7.579], [-6.587, 9.174, 7.617], [-2.054, 9.21, 7.724], [-4.389, 4.827, 7.797], [2.065, 7.718, 9.456], [4.246, 6.199, 9.538], [0.031, 6.001, 9.701], [-6.434, 7.708, 9.939], [-1.915, 7.794, 10.101], [-4.093, 6.268, 10.262], [1.505, 4.278, 11.249], [-5.719, 4.772, 11.751], [-7.85, 6.271, 11.81], [-1.212, 1.569, 11.836], [-4.024, 9.816, 11.879], [-1.59, 4.401, 12.284], [-1.634, 8.659, 12.654], [0.451, 7.287, 12.781], [-5.951, 7.378, 12.909], [-3.848, 5.861, 12.897], [0.535, 2.782, 13.175], [2.525, 5.76, 13.189], [-4.293, 3.727, 13.924], [0.239, 0.556, 14.082], [-2.11, 2.327, 14.068], [-6.44, 5.153, 14.129], [-2.024, 6.803, 14.144], [-4.126, 8.452, 14.165], [2.515, 3.597, 14.218], [-0.018, 5.279, 14.242], [-0.262, 7.906, 15.201], [-2.575, 4.8, 15.226], [-6.73, 7.754, 15.337], [-4.619, 10.978, 15.375], [-4.816, 6.448, 15.628], [1.652, 6.525, 15.618], [-0.633, 3.486, 15.734], [-2.779, 9.645, 15.845], [-0.568, 1.197, 16.297], [-4.967, 4.211, 16.327], [1.595, 4.192, 16.347], [-2.738, 7.326, 16.369], [-2.755, 2.692, 17.053], [-7.094, 5.748, 17.184], [-0.579, 5.767, 17.029], [-4.906, 8.83, 17.144], [-2.696, 4.957, 17.799], [-7.076, 8.049, 17.846], [-0.502, 8.022, 17.826], [-4.902, 11.128, 17.845], [-0.314, 3.273, 18.143], [-4.624, 6.315, 18.139], [1.868, 6.346, 18.096], [-2.438, 9.385, 18.198], [-4.263, 3.763, 19.164], [0.036, 0.717, 19.18], [-2.084, 6.821, 19.169], [2.226, 3.791, 19.176], [-1.893, 2.07, 19.474], [-6.204, 5.137, 19.505], [0.297, 5.159, 19.473], [-4.042, 8.197, 19.495], [-1.836, 4.345, 20.208], [-6.212, 7.436, 20.18], [0.344, 7.426, 20.199], [-4.031, 10.512, 20.189], [0.336, 2.818, 20.954], [-4.017, 5.889, 20.939], [2.51, 5.894, 20.95], [-1.835, 8.962, 20.946], [-4.043, 3.598, 21.646], [0.311, 0.524, 21.638], [-1.865, 6.675, 21.651], [2.492, 3.6, 21.639], [-2.108, 2.235, 21.964], [-6.467, 5.312, 21.953], [0.068, 5.312, 21.962], [-4.29, 8.386, 21.952], [-2.469, 4.792, 23.003], [-6.823, 7.865, 22.998], [-0.284, 7.867, 23.004], [-4.645, 10.944, 22.997], [-0.525, 3.424, 23.319], [-4.884, 6.502, 23.309], [1.657, 6.498, 23.311], [-2.708, 9.58, 23.308], [-4.92, 4.213, 24.015], [-0.55, 1.131, 24.014], [-2.735, 7.295, 24.012], [1.629, 4.21, 24.009], [-2.728, 2.673, 24.768], [-7.095, 5.754, 24.762], [-0.55, 5.748, 24.768], [-4.917, 8.831, 24.758], [-2.713, 4.971, 25.464], [-7.053, 8.028, 25.478], [-0.541, 8.049, 25.462], [-4.869, 11.11, 25.49], [-0.264, 3.238, 25.776], [-4.649, 6.336, 25.779], [1.902, 6.322, 25.777], [-2.494, 9.423, 25.791], [-4.307, 3.782, 26.796], [0.082, 0.691, 26.842], [-2.13, 6.866, 26.801], [2.258, 3.764, 26.823], [-1.856, 2.056, 27.1], [-6.239, 5.15, 27.144], [0.312, 5.133, 27.099], [-4.066, 8.231, 27.148], [-1.837, 4.339, 27.796], [-6.179, 7.41, 27.85], [0.349, 7.424, 27.837], [-4.01, 10.508, 27.924]]}, "structure_relaxed_in_r2scan": {"lattice_angstrom": [[4.358, 6.152, 0.0], [-8.716, 6.152, 0.0], [3.947, -2.556, 47.603]], "species": ["Rh", "Rh", "Rh", "Rh", "Si", "Si", "Si", "Si", "Rh", "Rh", "Rh", "Rh", "Rh", "Si", "Si", "Rh", "Rh", "Si", "Si", "Rh", "Rh", "Rh", "Rh", "Rh", "Al", "Al", "Al", "Sb", "Al", "Al", "Sb", "Sb", "Sb", "Ga", "Sb", "Ga", "Ga", "Sb", "Al", "Sb", "Al", "Sb", "Sb", "Al", "Sb", "Ga", "Sb", "Ga", "Ga", "Sb", "Sb", "Al", "Sb", "Al", "Sb", "Al", "Ga", "Sb", "Ga", "Sb", "Ga", "Sb", "Sb", "Al", "Sb", "Al", "Sb", "Al", "Ga", "Sb", "Ga", "Sb", "Ga", "Sb", "Sb", "Al", "Sb", "Al", "Sb", "Al", "Ga", "Sb", "Ga", "Sb", "Ga", "Sb", "Al", "Sb", "Sb", "Al", "Al", "Sb", "Sb", "Ga", "Ga", "Sb", "Sb", "Ga", "Sb", "Al", "Rh", "Al", "Sb", "Sb", "Rh", "Al", "Al", "Rh", "Rh", "Rh", "Si", "Si", "Rh", "Rh", "Si", "Rh", "Si", "Rh", "Rh", "Rh", "Rh", "Rh", "Si", "Si", "Si", "Si", "Rh", "Rh", "Rh", "Rh", "Rh", "Rh", "Rh", "Rh", "Si", "Si", "Si", "Si", "Rh", "Rh", "Rh", "Rh", "Rh", "Rh", "Rh", "Rh", "Si", "Si", "Si", "Si", "Rh", "Rh", "Rh", "Rh", "Rh", "Rh", "Rh", "Rh", "Si", "Si", "Si", "Si", "Rh", "Rh", "Rh", "Rh", "Rh", "Rh", "Rh", "Rh", "Si", "Si", "Si", "Si", "Rh", "Rh", "Rh", "Rh", "Rh", "Rh", "Rh", "Rh", "Si", "Si", "Si", "Si", "Rh", "Rh", "Rh", "Rh", "Rh", "Rh", "Rh", "Rh", "Si", "Si", "Si", "Si", "Rh", "Rh", "Rh", "Rh"], "cartesian_positions_angstrom": [[2.927, 5.404, -19.02], [-1.401, 8.422, -19.007], [0.764, 2.257, -18.93], [-3.528, 5.304, -18.885], [-5.796, 9.197, -18.39], [-1.391, 6.09, -18.337], [-7.951, 6.143, -18.346], [-3.636, 3.078, -18.201], [-3.897, 7.814, -18.011], [-6.024, 4.818, -17.984], [0.482, 4.729, -17.913], [-1.701, 1.804, -17.879], [-4.232, 10.381, -17.027], [-2.218, 8.969, -16.861], [2.113, 5.97, -16.797], [0.107, 7.296, -16.796], [-6.335, 7.34, -16.734], [-4.34, 5.89, -16.639], [0.068, 2.798, -16.591], [-1.91, 4.288, -16.486], [-0.216, 0.555, -15.818], [2.041, 3.881, -15.691], [-4.678, 3.708, -15.714], [-2.447, 6.923, -15.664], [-6.721, 5.233, -15.54], [-4.508, 8.352, -15.504], [-2.354, 2.119, -15.262], [-0.127, 5.458, -14.789], [-7.312, 8.015, -14.498], [-2.102, 8.95, -14.144], [-4.587, 10.713, -14.012], [-3.223, 4.932, -13.968], [-2.185, 1.656, -12.303], [0.017, 6.246, -12.069], [-6.619, 7.519, -11.977], [-4.253, 6.269, -11.848], [4.186, 6.129, -11.78], [-2.096, 7.838, -11.757], [-2.193, 3.047, -9.964], [-0.012, 4.613, -9.928], [2.113, 3.011, -9.841], [-4.302, 4.673, -9.737], [-4.44, 10.707, -9.685], [-2.146, 9.357, -9.636], [-2.192, 1.57, -7.693], [0.023, 6.119, -7.681], [-6.566, 7.665, -7.632], [4.308, 6.165, -7.588], [-4.34, 6.194, -7.584], [-2.143, 7.683, -7.585], [-4.358, 4.62, -5.448], [-2.179, 9.228, -5.448], [-4.358, 10.772, -5.448], [2.179, 3.076, -5.448], [0.0, 4.62, -5.448], [-2.179, 3.076, -5.448], [-4.358, 6.152, -3.269], [-2.179, 7.684, -3.269], [4.358, 6.152, -3.269], [-6.537, 7.684, -3.269], [0.0, 6.152, -3.269], [2.179, 7.684, -3.269], [-4.358, 4.62, -1.09], [-2.179, 9.228, -1.09], [-4.358, 10.772, -1.09], [2.179, 3.076, -1.09], [0.0, 4.62, -1.09], [-2.179, 3.076, -1.09], [-4.358, 6.152, 1.09], [-2.179, 7.684, 1.09], [4.358, 6.152, 1.09], [-6.537, 7.684, 1.09], [0.0, 6.152, 1.09], [2.179, 7.684, 1.09], [-4.358, 4.62, 3.269], [-2.179, 9.228, 3.269], [-4.358, 10.772, 3.269], [2.179, 3.076, 3.269], [0.0, 4.62, 3.269], [-2.179, 3.076, 3.269], [-4.358, 6.152, 5.448], [-2.179, 7.684, 5.448], [4.358, 6.152, 5.448], [-6.537, 7.684, 5.448], [0.0, 6.152, 5.448], [2.179, 7.684, 5.448], [-2.312, 3.231, 7.469], [-0.037, 4.554, 7.512], [-4.324, 10.636, 7.585], [-6.587, 9.175, 7.626], [-2.034, 9.213, 7.729], [-4.376, 4.849, 7.791], [2.048, 7.695, 9.454], [4.251, 6.216, 9.543], [0.006, 5.964, 9.708], [-6.43, 7.728, 9.942], [-1.894, 7.805, 10.112], [-4.077, 6.287, 10.304], [1.499, 4.276, 11.27], [-5.725, 4.82, 11.745], [-7.861, 6.298, 11.815], [-1.241, 1.61, 11.844], [-3.945, 9.81, 11.783], [-1.634, 4.431, 12.266], [-1.584, 8.697, 12.679], [0.464, 7.283, 12.823], [-5.966, 7.366, 12.953], [-3.916, 5.83, 13.019], [0.511, 2.767, 13.194], [2.537, 5.797, 13.187], [-4.272, 3.707, 13.974], [0.223, 0.555, 14.101], [-2.143, 2.352, 14.119], [-6.5, 5.132, 14.129], [-2.043, 6.82, 14.095], [-4.139, 8.51, 14.133], [2.488, 3.622, 14.178], [-0.022, 5.266, 14.238], [-0.291, 7.885, 15.223], [-2.559, 4.825, 15.252], [-6.73, 7.776, 15.339], [-4.667, 10.981, 15.38], [-4.799, 6.424, 15.477], [1.654, 6.518, 15.583], [-0.622, 3.47, 15.723], [-2.801, 9.653, 15.836], [-0.56, 1.183, 16.315], [-4.965, 4.212, 16.319], [1.585, 4.198, 16.348], [-2.756, 7.328, 16.347], [-2.758, 2.685, 17.039], [-7.1, 5.751, 17.15], [-0.577, 5.758, 17.034], [-4.912, 8.831, 17.122], [-2.711, 4.961, 17.774], [-7.083, 8.052, 17.835], [-0.513, 8.024, 17.802], [-4.902, 11.126, 17.828], [-0.32, 3.278, 18.143], [-4.638, 6.327, 18.107], [1.862, 6.343, 18.092], [-2.448, 9.387, 18.183], [-4.268, 3.766, 19.152], [0.034, 0.713, 19.171], [-2.086, 6.818, 19.158], [2.23, 3.791, 19.167], [-1.902, 2.072, 19.463], [-6.21, 5.141, 19.488], [0.291, 5.162, 19.469], [-4.047, 8.196, 19.484], [-1.847, 4.347, 20.217], [-6.214, 7.432, 20.186], [0.335, 7.433, 20.204], [-4.026, 10.51, 20.198], [0.325, 2.823, 20.935], [-4.028, 5.892, 20.915], [2.499, 5.896, 20.938], [-1.846, 8.967, 20.93], [-4.048, 3.599, 21.633], [0.309, 0.523, 21.624], [-1.873, 6.679, 21.641], [2.492, 3.599, 21.623], [-2.109, 2.231, 21.963], [-6.466, 5.306, 21.966], [0.066, 5.311, 21.961], [-4.284, 8.38, 21.956], [-2.471, 4.791, 22.993], [-6.825, 7.869, 22.983], [-0.287, 7.869, 22.999], [-4.651, 10.945, 22.99], [-0.532, 3.427, 23.338], [-4.886, 6.501, 23.327], [1.65, 6.498, 23.328], [-2.714, 9.578, 23.329], [-4.913, 4.205, 24.031], [-0.543, 1.129, 24.024], [-2.727, 7.288, 24.029], [1.635, 4.2, 24.022], [-2.725, 2.668, 24.763], [-7.093, 5.756, 24.751], [-0.546, 5.741, 24.765], [-4.918, 8.819, 24.75], [-2.714, 4.967, 25.465], [-7.051, 8.024, 25.486], [-0.545, 8.046, 25.47], [-4.864, 11.1, 25.492], [-0.266, 3.234, 25.798], [-4.653, 6.331, 25.794], [1.91, 6.319, 25.785], [-2.498, 9.426, 25.814], [-4.296, 3.774, 26.813], [0.098, 0.672, 26.852], [-2.126, 6.852, 26.82], [2.267, 3.762, 26.83], [-1.854, 2.046, 27.118], [-6.232, 5.147, 27.17], [0.315, 5.134, 27.113], [-4.064, 8.222, 27.166], [-1.836, 4.332, 27.825], [-6.18, 7.417, 27.881], [0.343, 7.424, 27.844], [-4.018, 10.503, 27.937]]}}, {"contact_face": "(010)", "contact_strains_percent": [2.4, -2.2], "area_angstrom2": 80.4, "formula": "Al22Ga19Rh64Sb39Si32", "electron_barrier_eV": 0.49, "hole_barrier_eV": 0.35, "interface_energy_J_per_m2": 0.61, "rough_electron_barriers_at_the_semiconductors_upper_and_lower_faces_from_the_field_in_its_middle_eV": [0.68, 0.3], "k_mesh": [4, 4, 1], "largest_force_eV_per_angstrom": 0.076, "relaxation_settled": true, "thickest_mixed_layer_angstrom": 1.7, "contact_atoms": 96, "contact_atoms_over_3.6_angstrom_from_the_semiconductors": 58, "structure_from_the_learned_potential": {"lattice_angstrom": [[4.358, 6.152, 0.0], [-8.716, 6.152, 0.0], [-0.214, 1.402, 43.934]], "species": ["Si", "Rh", "Rh", "Rh", "Si", "Rh", "Si", "Rh", "Si", "Rh", "Rh", "Rh", "Si", "Si", "Si", "Si", "Rh", "Rh", "Rh", "Rh", "Rh", "Al", "Al", "Rh", "Rh", "Rh", "Ga", "Al", "Al", "Sb", "Sb", "Sb", "Sb", "Ga", "Sb", "Sb", "Ga", "Ga", "Al", "Sb", "Sb", "Al", "Sb", "Al", "Sb", "Ga", "Sb", "Ga", "Sb", "Ga", "Sb", "Al", "Sb", "Al", "Sb", "Al", "Ga", "Sb", "Ga", "Sb", "Ga", "Sb", "Sb", "Al", "Sb", "Al", "Sb", "Al", "Ga", "Sb", "Ga", "Sb", "Ga", "Sb", "Sb", "Al", "Sb", "Al", "Sb", "Al", "Ga", "Sb", "Ga", "Sb", "Ga", "Sb", "Sb", "Sb", "Al", "Sb", "Al", "Al", "Ga", "Ga", "Sb", "Ga", "Sb", "Sb", "Sb", "Sb", "Sb", "Al", "Rh", "Rh", "Rh", "Al", "Si", "Al", "Rh", "Rh", "Rh", "Rh", "Rh", "Si", "Si", "Si", "Rh", "Rh", "Rh", "Rh", "Si", "Rh", "Rh", "Rh", "Si", "Rh", "Si", "Si", "Rh", "Rh", "Si", "Si", "Rh", "Rh", "Si", "Si", "Rh", "Rh", "Rh", "Rh", "Rh", "Rh", "Si", "Si", "Si", "Si", "Rh", "Rh", "Rh", "Rh", "Rh", "Rh", "Rh", "Rh", "Si", "Si", "Rh", "Rh", "Si", "Si", "Rh", "Rh", "Rh", "Rh", "Rh", "Rh", "Si", "Si", "Si", "Si", "Rh", "Rh", "Rh", "Rh", "Rh", "Rh"], "cartesian_positions_angstrom": [[-2.192, 5.965, -18.397], [-6.854, 5.6, -18.323], [0.036, 1.472, -18.26], [3.367, 4.95, -18.196], [-3.206, 9.496, -18.192], [-1.255, 8.108, -18.154], [1.185, 5.98, -18.101], [-0.578, 4.235, -18.094], [-6.462, 8.897, -18.107], [-4.238, 4.615, -18.102], [-2.764, 2.347, -18.06], [-4.471, 7.436, -18.073], [-2.444, 4.38, -16.457], [-3.971, 11.908, -16.384], [-4.747, 5.902, -16.225], [0.033, 8.563, -16.192], [-1.841, 10.19, -16.17], [-6.651, 7.4, -16.187], [2.507, 6.674, -16.162], [-0.609, 6.206, -16.134], [1.433, 4.087, -16.227], [-0.467, 2.514, -16.113], [-2.627, 7.784, -16.03], [-4.566, 9.495, -16.038], [-2.611, 2.9, -14.546], [-3.043, 5.814, -14.514], [-4.709, 7.65, -14.394], [0.932, 6.8, -14.334], [1.745, 2.747, -14.249], [3.365, 5.037, -14.171], [-0.55, 4.53, -13.958], [-5.014, 3.92, -13.823], [-2.103, 7.751, -12.201], [-4.217, 5.995, -12.081], [-2.157, 1.774, -12.031], [-6.467, 7.625, -11.953], [-0.053, 0.117, -11.938], [0.037, 6.276, -11.745], [-2.199, 9.174, -9.898], [-4.343, 10.778, -9.844], [-4.405, 4.621, -9.791], [-6.494, 9.23, -9.8], [0.035, 4.597, -9.743], [-2.212, 3.159, -9.752], [-2.178, 7.708, -7.66], [-4.347, 12.296, -7.632], [2.194, 7.692, -7.638], [-4.354, 6.171, -7.614], [-6.533, 7.694, -7.628], [0.004, 6.179, -7.593], [-4.358, 4.62, -5.448], [-2.179, 9.228, -5.448], [-4.358, 10.772, -5.448], [2.179, 3.076, -5.448], [0.0, 4.62, -5.448], [-2.179, 3.076, -5.448], [-4.358, 6.152, -3.269], [-2.179, 7.684, -3.269], [4.358, 6.152, -3.269], [-6.537, 7.684, -3.269], [0.0, 6.152, -3.269], [2.179, 7.684, -3.269], [-4.358, 4.62, -1.09], [-2.179, 9.228, -1.09], [-4.358, 10.772, -1.09], [2.179, 3.076, -1.09], [0.0, 4.62, -1.09], [-2.179, 3.076, -1.09], [-4.358, 6.152, 1.09], [-2.179, 7.684, 1.09], [4.358, 6.152, 1.09], [-6.537, 7.684, 1.09], [0.0, 6.152, 1.09], [2.179, 7.684, 1.09], [-4.358, 4.62, 3.269], [-2.179, 9.228, 3.269], [-4.358, 10.772, 3.269], [2.179, 3.076, 3.269], [0.0, 4.62, 3.269], [-2.179, 3.076, 3.269], [-4.358, 6.152, 5.448], [-2.179, 7.684, 5.448], [4.358, 6.152, 5.448], [-6.537, 7.684, 5.448], [0.0, 6.152, 5.448], [2.179, 7.684, 5.448], [0.0, 4.548, 7.538], [-4.319, 10.69, 7.558], [-2.235, 3.121, 7.59], [-4.395, 4.645, 7.645], [-6.524, 9.192, 7.65], [-2.143, 9.132, 7.76], [0.0, 0.141, 9.511], [-0.084, 6.146, 9.616], [2.106, 7.69, 9.715], [-4.408, 6.249, 9.782], [-6.56, 7.817, 9.932], [-2.15, 7.705, 10.123], [0.022, 4.426, 11.739], [-4.814, 11.132, 11.79], [-4.947, 4.778, 11.992], [-1.847, 2.274, 12.239], [-6.52, 9.152, 12.253], [-0.828, 8.324, 12.492], [-2.832, 10.99, 13.392], [-7.209, 7.254, 13.737], [-2.427, 7.088, 13.8], [-4.536, 9.078, 13.813], [3.166, 6.516, 13.856], [-3.259, 3.797, 13.85], [-0.557, 5.758, 13.89], [-0.174, 3.008, 13.928], [-4.677, 6.596, 13.96], [0.987, 7.499, 14.009], [2.001, 4.394, 14.114], [-1.382, 9.457, 14.417], [-3.113, 8.506, 15.816], [-4.745, 10.808, 15.801], [-2.624, 5.785, 15.878], [-2.07, 2.192, 15.907], [-0.817, 4.29, 15.897], [-6.284, 5.122, 15.922], [-0.446, 7.764, 15.951], [1.692, 2.754, 15.94], [-0.037, 0.953, 15.945], [1.311, 5.592, 15.977], [-5.313, 7.322, 16.094], [-4.181, 4.054, 16.131], [-0.621, 5.702, 17.906], [-4.996, 8.864, 17.897], [1.04, 7.559, 17.917], [-3.336, 10.618, 17.836], [-2.819, 3.838, 18.006], [-7.227, 6.897, 17.881], [-2.405, 7.263, 17.869], [1.925, 4.229, 17.909], [-1.295, 9.428, 17.928], [3.103, 6.385, 17.904], [-4.541, 6.023, 17.937], [-0.233, 2.944, 17.898], [-2.012, 2.075, 19.9], [-6.408, 5.172, 19.852], [-0.84, 4.254, 19.885], [-5.249, 7.359, 19.85], [-4.33, 4.027, 19.877], [0.048, 0.92, 19.883], [-2.618, 5.831, 19.874], [1.669, 2.76, 19.862], [1.295, 5.53, 19.866], [-3.078, 8.588, 19.86], [-0.419, 7.698, 19.864], [-4.78, 10.806, 19.869], [-0.608, 5.724, 21.854], [-5.024, 8.81, 21.782], [1.018, 7.549, 21.854], [-3.311, 10.604, 21.812], [-2.858, 3.828, 21.82], [-7.22, 6.927, 21.834], [-2.406, 7.261, 21.795], [1.925, 4.236, 21.82], [-1.222, 9.445, 21.818], [3.081, 6.379, 21.848], [-4.586, 6.034, 21.792], [-0.223, 2.951, 21.868], [-2.07, 2.092, 23.83], [-6.339, 5.168, 23.75], [-0.877, 4.265, 23.816], [-5.189, 7.361, 23.795], [-4.304, 3.973, 23.82], [0.042, 0.974, 23.766], [-2.685, 5.782, 23.755], [1.774, 2.814, 23.785], [1.27, 5.514, 23.854], [-3.082, 8.623, 23.633], [-0.446, 7.724, 23.871], [-4.774, 10.779, 23.763]]}, "structure_relaxed_in_r2scan": {"lattice_angstrom": [[4.358, 6.152, 0.0], [-8.716, 6.152, 0.0], [-0.205, 1.398, 43.93]], "species": ["Si", "Rh", "Rh", "Rh", "Si", "Rh", "Si", "Rh", "Si", "Rh", "Rh", "Rh", "Si", "Si", "Si", "Si", "Rh", "Rh", "Rh", "Rh", "Rh", "Al", "Al", "Rh", "Rh", "Rh", "Ga", "Al", "Al", "Sb", "Sb", "Sb", "Sb", "Ga", "Sb", "Sb", "Ga", "Ga", "Al", "Sb", "Sb", "Al", "Sb", "Al", "Sb", "Ga", "Sb", "Ga", "Sb", "Ga", "Sb", "Al", "Sb", "Al", "Sb", "Al", "Ga", "Sb", "Ga", "Sb", "Ga", "Sb", "Sb", "Al", "Sb", "Al", "Sb", "Al", "Ga", "Sb", "Ga", "Sb", "Ga", "Sb", "Sb", "Al", "Sb", "Al", "Sb", "Al", "Ga", "Sb", "Ga", "Sb", "Ga", "Sb", "Sb", "Sb", "Al", "Sb", "Al", "Al", "Ga", "Ga", "Sb", "Ga", "Sb", "Sb", "Sb", "Sb", "Sb", "Al", "Rh", "Rh", "Rh", "Al", "Si", "Al", "Rh", "Rh", "Rh", "Rh", "Rh", "Si", "Si", "Si", "Rh", "Rh", "Rh", "Rh", "Si", "Rh", "Rh", "Rh", "Si", "Rh", "Si", "Si", "Rh", "Rh", "Si", "Si", "Rh", "Rh", "Si", "Si", "Rh", "Rh", "Rh", "Rh", "Rh", "Rh", "Si", "Si", "Si", "Si", "Rh", "Rh", "Rh", "Rh", "Rh", "Rh", "Rh", "Rh", "Si", "Si", "Rh", "Rh", "Si", "Si", "Rh", "Rh", "Rh", "Rh", "Rh", "Rh", "Si", "Si", "Si", "Si", "Rh", "Rh", "Rh", "Rh", "Rh", "Rh"], "cartesian_positions_angstrom": [[-2.223, 5.961, -18.408], [-6.822, 5.624, -18.308], [0.04, 1.488, -18.24], [3.398, 4.958, -18.202], [-3.23, 9.543, -18.194], [-1.313, 8.121, -18.124], [1.176, 5.953, -18.085], [-0.621, 4.231, -18.102], [-6.417, 8.895, -18.091], [-4.253, 4.601, -18.089], [-2.813, 2.318, -18.054], [-4.397, 7.425, -18.046], [-2.444, 4.374, -16.439], [-3.971, 11.903, -16.373], [-4.744, 5.893, -16.201], [0.022, 8.595, -16.185], [-1.854, 10.195, -16.17], [-6.652, 7.408, -16.182], [2.535, 6.679, -16.147], [-0.609, 6.219, -16.153], [1.434, 4.103, -16.275], [-0.479, 2.539, -16.108], [-2.636, 7.801, -15.993], [-4.58, 9.503, -16.057], [-2.646, 2.936, -14.528], [-2.994, 5.878, -14.444], [-4.738, 7.655, -14.421], [0.919, 6.831, -14.362], [1.716, 2.767, -14.247], [3.334, 4.995, -14.152], [-0.527, 4.552, -13.956], [-5.048, 3.915, -13.782], [-2.052, 7.708, -12.192], [-4.277, 5.999, -12.13], [-2.152, 1.749, -12.028], [-6.492, 7.647, -11.949], [-0.055, 0.081, -11.956], [0.1, 6.253, -11.72], [-2.205, 9.156, -9.902], [-4.342, 10.771, -9.838], [-4.402, 4.633, -9.83], [-6.492, 9.215, -9.776], [0.036, 4.58, -9.723], [-2.218, 3.14, -9.759], [-2.177, 7.692, -7.657], [-4.344, 12.287, -7.634], [2.196, 7.683, -7.634], [-4.351, 6.149, -7.626], [-6.525, 7.672, -7.615], [0.01, 6.169, -7.594], [-4.358, 4.62, -5.448], [-2.179, 9.228, -5.448], [-4.358, 10.772, -5.448], [2.179, 3.076, -5.448], [0.0, 4.62, -5.448], [-2.179, 3.076, -5.448], [-4.358, 6.152, -3.269], [-2.179, 7.684, -3.269], [4.358, 6.152, -3.269], [-6.537, 7.684, -3.269], [0.0, 6.152, -3.269], [2.179, 7.684, -3.269], [-4.358, 4.62, -1.09], [-2.179, 9.228, -1.09], [-4.358, 10.772, -1.09], [2.179, 3.076, -1.09], [0.0, 4.62, -1.09], [-2.179, 3.076, -1.09], [-4.358, 6.152, 1.09], [-2.179, 7.684, 1.09], [4.358, 6.152, 1.09], [-6.537, 7.684, 1.09], [0.0, 6.152, 1.09], [2.179, 7.684, 1.09], [-4.358, 4.62, 3.269], [-2.179, 9.228, 3.269], [-4.358, 10.772, 3.269], [2.179, 3.076, 3.269], [0.0, 4.62, 3.269], [-2.179, 3.076, 3.269], [-4.358, 6.152, 5.448], [-2.179, 7.684, 5.448], [4.358, 6.152, 5.448], [-6.537, 7.684, 5.448], [0.0, 6.152, 5.448], [2.179, 7.684, 5.448], [0.001, 4.559, 7.531], [-4.333, 10.703, 7.558], [-2.239, 3.135, 7.584], [-4.406, 4.658, 7.646], [-6.528, 9.19, 7.655], [-2.156, 9.141, 7.756], [-0.001, 0.13, 9.521], [-0.094, 6.177, 9.589], [2.112, 7.692, 9.707], [-4.433, 6.257, 9.798], [-6.588, 7.822, 9.935], [-2.17, 7.717, 10.117], [-0.016, 4.48, 11.744], [-4.828, 11.139, 11.794], [-5.038, 4.759, 11.989], [-1.834, 2.259, 12.247], [-6.563, 9.174, 12.246], [-0.822, 8.272, 12.471], [-2.905, 10.953, 13.477], [-7.217, 7.242, 13.678], [-2.44, 7.078, 13.813], [-4.631, 9.074, 13.844], [3.186, 6.544, 13.868], [-3.302, 3.809, 13.824], [-0.569, 5.748, 13.93], [-0.175, 3.031, 13.941], [-4.689, 6.597, 13.95], [0.983, 7.488, 14.0], [1.94, 4.465, 14.069], [-1.343, 9.466, 14.378], [-3.095, 8.524, 15.75], [-4.715, 10.828, 15.822], [-2.632, 5.78, 15.908], [-2.088, 2.207, 15.89], [-0.799, 4.303, 15.917], [-6.259, 5.066, 15.964], [-0.465, 7.722, 15.946], [1.729, 2.748, 15.882], [-0.039, 0.991, 15.95], [1.341, 5.605, 15.981], [-5.316, 7.273, 16.082], [-4.148, 4.003, 16.121], [-0.59, 5.698, 17.936], [-4.982, 8.824, 17.86], [1.032, 7.572, 17.913], [-3.315, 10.586, 17.85], [-2.794, 3.851, 18.0], [-7.216, 6.901, 17.851], [-2.4, 7.258, 17.862], [1.962, 4.231, 17.879], [-1.232, 9.405, 17.946], [3.108, 6.411, 17.908], [-4.543, 6.005, 17.948], [-0.223, 2.939, 17.86], [-1.994, 2.089, 19.902], [-6.419, 5.174, 19.843], [-0.807, 4.247, 19.886], [-5.249, 7.36, 19.842], [-4.311, 4.029, 19.88], [0.068, 0.907, 19.876], [-2.604, 5.83, 19.879], [1.668, 2.785, 19.843], [1.32, 5.555, 19.874], [-3.052, 8.591, 19.838], [-0.411, 7.68, 19.888], [-4.791, 10.777, 19.85], [-0.584, 5.709, 21.868], [-5.016, 8.806, 21.769], [1.036, 7.545, 21.861], [-3.313, 10.618, 21.806], [-2.848, 3.834, 21.836], [-7.196, 6.945, 21.827], [-2.389, 7.266, 21.791], [1.922, 4.24, 21.819], [-1.207, 9.449, 21.821], [3.113, 6.373, 21.844], [-4.588, 6.016, 21.782], [-0.223, 2.933, 21.872], [-2.073, 2.066, 23.846], [-6.336, 5.179, 23.752], [-0.888, 4.245, 23.815], [-5.178, 7.358, 23.78], [-4.307, 3.961, 23.828], [0.066, 0.992, 23.77], [-2.693, 5.8, 23.741], [1.776, 2.82, 23.789], [1.285, 5.51, 23.88], [-3.063, 8.633, 23.62], [-0.458, 7.711, 23.893], [-4.764, 10.767, 23.762]]}}], "notes_on_the_results": {"notes": ["in 1 of its 2 cells the two crystals have mixed, so the interface isn't abrupt: the barrier there is that of the mixed layer found, and not of the contact's own crystal and face, and the interface energy includes the heat of that reaction, as far as this thin cell and short search let it go", "the search could add or remove atoms at the chemical potentials given, as if from a reservoir, and the interface energy includes what that gained; had the two crystals been their only source, with pure elements left over or the alloy's proportions shifted, the same cells would give 0.51 J/m², or less if those elements reacted in turn"]}, "run_times": ["structure search with the learned potential PET-MAD, 2 runs (176 to 202 atoms): 654 to 1,159 s each on 16 vCPUs (AMD EPYC, Intel Xeon).", "r²SCAN relaxation in our DFT code, 2 runs (176 to 202 atoms): 339 to 571 s each on 16 vCPUs (Intel Xeon).", "r²SCAN single point in our DFT code (202 atoms): 1,534 s on 60 vCPUs (Intel Xeon).", "r²SCAN single point in our DFT code (176 atoms): 264 s on 60 vCPUs (AMD EPYC)."]}